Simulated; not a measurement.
{"formula": "AgNb2F11", "space_group": "Ibam", "property": "elastic stiffness", "method": {"name": "r²SCAN, from the stresses under small strains with the atoms relaxed, at 0 K", "program": "dft", "known_error": "In our tests of r²SCAN on semiconductors and insulators without moments, the bulk modulus was typically 6% from the measured one (167 crystals), and the shear modulus 4%, mostly too high (57)."}, "notes": ["The remaining notes are on the crystal's structure and ground state.", "r²SCAN puts Cu's and Ag's filled d levels too high, so such a compound's gap is typically 1 to 2 eV too narrow, and can close."], "caution": "Some of these results are doubtful; see the notes after them.", "values": {"bulk_modulus_GPa": null, "shear_modulus_GPa": null, "young_modulus_GPa": null, "poisson_ratio": null, "elastically_stable": null, "elastic_constants_GPa": null, "density_g_per_cm3": 3.93}, "structure": {"cell": {"a": 7.867, "b": 10.122, "c": 10.661}, "sites": [["Ag", "4a", 0, 0, 0.25], ["Nb", "8j", 0.1174, 0.3161, 0], ["F", "4d", 0.5, 0, 0], ["F", "8j", 0.1292, 0.7114, 0], ["F", "16k", 0.1047, 0.1833, 0.1247], ["F", "16k", 0.2422, 0.4059, 0.1247]], "relaxed_in": "r²SCAN", "starting_structure": "a calculated one from the Alexandria database"}, "ground_state": {"method": "r²SCAN", "program": "dft", "energy_above_hull_meV_per_atom": 29, "magnetic_order": "none"}, "notes_on_the_results": {"notes": ["A strain of about 1% moves atoms by up to 0.38 Å, too far for the stresses to be taken as linear in it, so there are no reliable elastic constants. The crystal is very soft along that motion, or unstable. Atoms of the site F3, counting that element's sites in the structure's order, move furthest, one of them roughly along [1−1−1], under the strain ε₁ = −1%, ε₄ = −1.5% (x along a and y in the plane of a and b).", "A linear fit to the stresses all the same gives, in GPa, C₁₁ = 57.0, C₁₂ = 12.3, C₁₃ = 9.4, C₂₂ = 74.1, C₂₃ = 25.4, C₃₃ = 29.1, C₄₄ = 4.2, C₅₅ = 6.6, C₆₆ = 33.9 (atoms relaxed under strains of about 1%, x along a and y in the plane of a and b). Hill's mean of those gives a bulk modulus of 25.8 GPa and a shear modulus of 12.6 GPa. These numbers may be far off, and don't count as results."]}, "run_times": {"this_property": ["r²SCAN relaxation in a fixed cell for the elastic constants, 6 runs (28 atoms, 45 k-points): from 22 s (6 steps) to 78 s (9 steps) on 16 vCPUs (Intel Xeon), summing to 4.5 min."]}}